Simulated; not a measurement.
{"formula": "KPO3", "space_group": "P2_1/c", "property": "point defect", "of": {"defect": "O vacancy", "site": ["O", "4e", 0.2727, 0.5484, 0.0278]}, "method": {"name": "DD-RSH-CAM supercell at one k-point, with the atoms held where r²SCAN left them after a search in PBEsol, and corrected for its size", "program": "VASP 6.6.1, with our DFT code for the band gap and the permittivities, and pydefect 0.10.1 for the correction", "known_error": "Seven anion vacancies' levels were 0.2 eV from measured ones on average."}, "notes": ["In our tests on nine oxides of Zn, Cd or main-group metals, DD-RSH-CAM's gap was always wider than the measured one, by 0.7 eV on average. So this gap may be too wide, and levels may lie nearer one edge or both than is given.", "The remaining notes are on the crystal's structure and ground state.", "The gap in r²SCAN is typically 20 to 30% too narrow, by our tests."], "caution": "Some of these results are doubtful; see the notes after them.", "values": {"host_band_gap_eV": 10.38, "stable_charges": [2, 0], "further_charges_may_be_stable": true, "transition_levels": [{"charges": "+2/0", "above_valence_band_eV": 5.27, "below_conduction_band_eV": 5.11}]}, "structure": {"cell": {"a": 7.371, "b": 11.976, "c": 11.913, "beta": 114.96}, "sites": [["K", "4e", 0.0746, 0.1425, 0.4198], ["K", "4e", 0.2282, 0.082, 0.8784], ["K", "4e", 0.3056, 0.744, 0.9002], ["P", "4e", 0.2495, 0.171, 0.1769], ["P", "4e", 0.2825, 0.5715, 0.6541], ["P", "4e", 0.3914, 0.5549, 0.1638], ["O", "4e", 0.1037, 0.2379, 0.2045], ["O", "4e", 0.1526, 0.6617, 0.6644], ["O", "4e", 0.1614, 0.045, 0.1437], ["O", "4e", 0.2727, 0.5484, 0.0278], ["O", "4e", 0.2846, 0.5737, 0.2439], ["O", "4e", 0.3175, 0.2096, 0.0824], ["O", "4e", 0.36, 0.5768, 0.5576], ["O", "4e", 0.439, 0.1505, 0.3094], ["O", "4e", 0.4678, 0.5553, 0.79]], "relaxed_in": "r²SCAN", "starting_structure": "a measured one from the Crystallography Open Database"}, "ground_state": {"method": "r²SCAN", "program": "our DFT code", "energy_above_hull_meV_per_atom": 0, "magnetic_order": "none"}, "notes_on_the_results": {"notes": ["Charges from +2 to 0 were calculated, in a supercell of 120 atoms whose images lie 11.9 Å apart. There, at one mean-value k-point, away from Γ, VASP relaxed eight defect structures with PBEsol, and then, with r²SCAN, the best at each charge that the defect held. A relaxation stops, often at its first step in the second functional, once it is predicted to gain under 4 meV more in the first or 8 meV in the second, and that gain is counted. One that runs out of steps may have up to 50 meV left. The size correction (after Kumagai and Oba) uses a static permittivity of 4.8 to 5.5 by axis. Of three sites it is on the one that is lowest at a charge of +2, by 2.92 and 3.19 eV in PBEsol. Its other charges were started only there, and on another site its levels may differ. Of the nine sites that O has, only three were calculated.", "VASP then ran DD-RSH-CAM on three of the defect's structures and on the perfect cell, with the atoms held. Those are the states that were stable in r²SCAN or might become so, and the hybrid hasn't tested any other charge. The valence-band top is the perfect cell's highest level, moved by r²SCAN's step from its k-point to the true top, and the gap of 10.4 eV is DD-RSH-CAM's by our DFT code. DD-RSH-CAM's share of exact exchange falls from 100% at short range to 45% at long range, which is the inverse of the crystal's electronic permittivity, and is half way between at 0.3 Å.", "As the Fermi level rises through the gap, the defect's charge goes from +2 to 0. (+2/0) lies 5.27 eV above the valence-band top and 5.11 eV below the conduction-band bottom. It takes more than one electron at once (negative U), and there the charge +1 lies 1.01 eV higher. No negative state was found to be stable in the gap.", "Counting from the valence-band top, the study from r²SCAN's energies, in HSE06's gap of 7.0 eV, has (+2/0) at 2.82 eV. That puts (+2/0) 4.22 eV below HSE06's conduction-band bottom.", "At a charge of +2, one O atom nearby moves 2.5 Å, into the empty site (so that the vacancy is then on that atom's site), and then has 1 P at 1.46 Å, while 2 other O atoms move 1.4 to 1.5 Å towards the site. At a charge of 0, its nearest P (at first 1.48 Å away) moves about 0.2 Å inwards.", "At a charge of +2, DD-RSH-CAM leaves a force of 2.1 eV/Å, net of any in the perfect cell, on an atom, so that state might gain up to some tenths of an eV by relaxing.", "No run was made at a negative charge, since the search stops where PBEsol shows no level of the defect's own for more electrons, so such a state isn't ruled out.", "At a charge of +2 the vacancy has moved from the site that is named to a neighbouring one, which may be of another kind. Only the nearest neighbours are listed, so longer bonds may be left out.", "Another form of this crystal is 5 meV per atom lower, so this one may be unstable to a distortion that this supercell can't hold."]}, "run_times": {"this_property": ["Our DFT code, r²SCAN DFPT permittivity and Born charges with their ground state (60 atoms, 12 k-points, further k-points of its own for the field's response): 33 s on 16 vCPUs (Intel Xeon).", "Our DFT code, RPA@r²SCAN dielectric matrix at one q-point with its ground state (60 atoms, 2 k-points, 3,977 empty bands, 100 eV screening cutoff): 15 min on 16 vCPUs (Intel Xeon).", "Our DFT code, DD-RSH-CAM single point (60 atoms, 6 k-points): 2.7 min on 32 vCPUs (Intel Xeon).", "Our DFT code, DD-RSH-CAM's screened stand-in single point with band energies (60 atoms, 6 k-points, bands at 1 k-point): 4.0 min on 32 vCPUs (Intel Xeon).", "Our DFT code, r²SCAN single point (60 atoms, 12 k-points): 10 s on 16 vCPUs (Intel Xeon).", "Our DFT code, HSE06 single point with band energies (60 atoms, 6 k-points, bands at 1 k-point): 5.4 min on 32 vCPUs (AMD EPYC).", "Our DFT code, r²SCAN single point with band energies (60 atoms, 24 k-points, bands at 4 k-points): 31 s on 16 vCPUs (Intel Xeon).", "Our DFT code, r²SCAN DFPT Γ-point phonons, permittivity and Born charges with their ground state (60 atoms, 12 k-points, further k-points of its own for the field's response): 4.8 min on 16 vCPUs (Intel Xeon).", "pydefect, finite-size charge corrections, 10 runs: 2 to 3 s each on 4 vCPUs, summing to 22 s.", "Its runs, timed or not, include those on the perfect crystal, and the semilocal search for the defect's structures."]}}